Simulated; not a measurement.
{"formula": "PbMgF6", "space_group": "R-3", "property": "orbital make-up of the electronic states", "method": {"name": "r²SCAN, with Löwdin's projections of the states", "program": "our DFT code", "known_error": "In our tests on 61 crystals, our DFT code and VASP agreed within 0.05 eV on a centre and 1 point on a share nine times in ten, but another choice of orbitals often changes a share by 10 to 60% of itself, and typically moves a centre by 0.1 eV, or by 0.3 for an early metal's d and 0.7 for a metal's p."}, "notes": ["Our DFT code projects the states on free atoms' orbitals, made orthogonal by Löwdin's method, and our own script averages over energy, so counts and shares are approximate.", "A shell's centre is the mean energy of the middle 80% of its filled states, over all its element's atoms, and its marks are the means around their 10% and 90% points. Its count includes its share of the bonds, so a formally empty shell has one too.", "What a shell has below the lowest energy that is counted, as in the 2s bands of N, O and F, is left out, so its count can be short.", "Energies are from the valence-band top, and states are counted down to −12 eV, or −17 for Pb 6s. A shell may have gaps between its marks, so its centre is a mean and needn't be a level. Weight in a distant band can pull a mark far out, and the centre too.", "The shares of the highest filled and the lowest empty state are means over any states that are degenerate with them. Those within 0.3 eV can differ, since a flatter band nearby can outweigh that state.", "The rest of the states lies in shells that aren't named, such as most elements' outer s, or in no orbital, as between the atoms. Most metals' empty p shells aren't projected on, so their neighbours' counts and shares take in part of that weight.", "These states are calculated without spin–orbit coupling, which would split Pb 6p.", "The remaining notes are on the crystal's structure and ground state.", "The gap of a halide in r²SCAN is typically 25 to 35% too narrow, by our tests."], "caution": "The crystal's structure or ground state is in some doubt; see the notes after the results.", "structure": {"cell": {"a": 5.185, "c": 14.162}, "sites": [["Pb", "3a", 0, 0, 0], ["Mg", "3b", 0, 0, 0.5], ["F", "18f", 0.0093, 0.3714, 0.2482]], "relaxed_in": "r²SCAN", "starting_structure": "a measured one from the Crystallography Open Database"}, "values": {"filled_shells": {"Pb 6s": {"electrons_per_atom": 0.8, "centre_eV": -5.72, "lower_mark_eV": -5.8, "upper_mark_eV": -5.5}, "Pb 6p": {"electrons_per_atom": 0.6, "centre_eV": -2.47, "lower_mark_eV": -3.1, "upper_mark_eV": -1.2}, "F 2p": {"electrons_per_atom": 5.6, "centre_eV": -1.01, "lower_mark_eV": -3.0, "upper_mark_eV": -0.1}}, "shares_within_0.3_eV_of_the_valence_band_top_percent": {"F 2p": 99, "the rest": 1}, "shares_within_0.3_eV_of_the_conduction_band_bottom_percent": {"Pb 6s": 46, "F 2p": 35, "the rest": 19}, "shares_of_the_highest_filled_state_percent": {"F 2p": 99, "the rest": 1}, "shares_of_the_lowest_empty_state_percent": {"Pb 6s": 45, "F 2p": 32, "the rest": 23}}, "ground_state": {"method": "r²SCAN", "program": "our DFT code", "energy_above_hull_meV_per_atom": 0, "magnetic_order": "none"}, "notes_on_the_results": {"notes": ["The remaining notes are on the crystal's structure and ground state.", "Learned potentials relaxed some other structures of this formula and put them higher, and DFT didn't calculate them, so one may still be lower."]}, "run_times": {"this_property": ["Our DFT code, r²SCAN single point with density of states (8 atoms, 6×6×6 k-mesh, 13×13×13 k-mesh for the density of states): 8 s on 16 vCPUs (AMD EPYC)."]}}